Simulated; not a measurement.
{"formula": "FeZrF6", "space_group": "P-1", "property": "lattice thermal conductivity", "of": {"temperature_K": 600}, "method": {"name": "the phonons' Boltzmann equation with three-phonon, four-phonon and isotope scattering but none by spins, and wave-like tunnelling between branches, on forces from r²SCAN+U", "program": "The DFT code, phono3py 4.13 and FourPhonon 1.3, with our own scripts for the force constants", "known_error": "In our tests near 300 K, some in PBEsol, crystals that were too anharmonic for this method or had imaginary modes came out at 0.3 to 4 times the measured value."}, "notes": ["Those differ slightly, which adds to the error of any difference between the runs, and can by itself fail a check.", "The crystal is taken as perfectly ordered, and any mixing of its elements on one kind of site, as in a solid solution, would usually lower the conductivity, and greatly if their masses differ widely.", "The forces are those of the antiferromagnetic state that was calculated, at 0 K. Heat that the spins carry is left out, and so is their scattering of phonons. That scattering would lower the lattice's part, above all where the spins are disordered. In our test at 300 K, MnF₂, MnO and MnTe, and NiO and Fe₂O₃ with a U, came out at 0.7 to 1.4 times their measured conductivities, but Cr₂O₃ at 3.4 times.", "An element's sites are numbered in the order in which the structure lists them.", "Wavevectors q are in the reciprocal axes of the conventional cell.", "The remaining notes are on the crystal's structure and ground state.", "In our tests on five chlorides and bromides, the gap in r²SCAN with a U was up to 1.5 eV too narrow. We have tested no fluoride, whose gap may be several eV too narrow.", "r²SCAN+U can choose the wrong magnetic order, or give one to a crystal that really has none.", "With a U, an order of the d orbitals can distort a crystal far more than it really does."], "caution": "Some of these results are doubtful; see the notes after them.", "values": {"conductivity_W_per_m_K": null}, "structure": {"cell": {"a": 5.452, "b": 5.506, "c": 5.688, "alpha": 90.55, "beta": 118.15, "gamma": 119.57}, "sites": [["Fe", "1a", 0, 0, 0], ["Zr", "1g", 0, 0.5, 0.5], ["F", "2i", 0.0839, 0.8356, 0.7477], ["F", "2i", 0.0937, 0.7473, 0.2574], ["F", "2i", 0.4908, 0.6544, 0.745]], "relaxed_in": "r²SCAN+U (U = 2.5 eV on Fe)", "starting_structure": "a calculated one from the Materials Project"}, "ground_state": {"method": "r²SCAN+U", "program": "dft", "energy_above_hull_meV_per_atom": 20, "magnetic_order": "antiferromagnetic"}, "notes_on_the_results": {"notes": ["The conductivity isn't settled, since in displacements as large as thermal motion's at 600 K the cubic forces are 32.2% of the harmonic ones, and we trust force constants of the lattice at rest only up to 30%. The fitted force constants give no imaginary phonon.", "Its phonons' widths are on average 18.1% of their frequencies, counting none as over 100%, where we trust this perturbation theory only up to 8%. Without four-phonon scattering, whose calculated rates are unsure once they are so high, the mean width would be 11.3%. The solution itself came to 1.16 W/(m K), as a mean over directions. That and the figures below may be far off, and count as no values. In our tests, crystals that were too anharmonic mostly came out at 0.4 to 0.9 times their measured conductivities, but CuI at 4 times. The force constants were fitted to the forces in 86 randomly displaced supercells, with Born charges found by perturbation theory with PBEsol+U, on the crystal as relaxed in that, with a U of 3.5 eV on Fe.", "By direction, the solution came to 1.13 W/(m K) along a, 1.16 along b and 1.21 along c, and its principal values are 1.09, 1.14 and 1.26. The lowest lies 38° from the normal to b and c.", "The heat capacity is 2.55 MJ/(m³ K). In displacements as large as classical thermal motion's, the cubic forces are 32% of the harmonic ones. The strongest bonds set that figure, which says little of a loosely held atom. Over all the modes, most of which carry little heat, the phonons' widths are on average 18.1% of their frequencies, and would be 11.3% without four-phonon scattering. Four-phonon collisions make 38% of the scattering of those that carry the heat.", "Half of the heat is carried by phonons below 66 cm⁻¹, and nine tenths below 302, in a spectrum that reaches 642 and whose widest gap runs from 356 to 404. Half is carried by free paths of over 0.81 nm, in modes that hold 5.6% of the heat capacity. Half is carried by phonons that are faster than 2.2 km/s, and half by those that live longer than 0.38 ps. These medians follow whichever modes still carry the heat, so more scattering can raise them.", "By frequency, in steps of 50 cm⁻¹ from zero, the shares of the heat are 34, 29, 8, 7, 6, 6, 3, 0, 2 and 2%, with 4% above 500. By branch, counted from the lowest at each wavevector, the first 6 carry 26, 22, 12, 3, 2 and 2%, and the other 18 together 34%.", "These are the 8 modes with the largest shares of the heat on this mesh of 1,331 wavevectors, each with its number of equivalent wavevectors, its frequency, speed and lifetime, and their joint share: branch 3 at q = (0, 0, 1/11), ×2, 25 cm⁻¹, 3.8 km/s, 3.2 ps, 0.9%; branch 3 at q = (1/11, −1/11, 0), ×2, 20 cm⁻¹, 3.4 km/s, 3.1 ps, 0.7%; branch 2 at q = (0, 1/11, −1/11), ×2, 12 cm⁻¹, 2.3 km/s, 7.2 ps, 0.7%; branch 2 at q = (1/11, −1/11, 0), ×2, 18 cm⁻¹, 3.0 km/s, 3.5 ps, 0.6%; branch 1 at q = (0, 1/11, −1/11), ×2, 7 cm⁻¹, 2.7 km/s, 4.6 ps, 0.6%; branch 3 at q = (1/11, 0, −1/11), ×2, 20 cm⁻¹, 3.4 km/s, 2.8 ps, 0.6%; branch 2 at q = (0, 1/11, 0), ×2, 18 cm⁻¹, 2.9 km/s, 3.6 ps, 0.6%; branch 2 at q = (1/11, 0, −1/11), ×2, 17 cm⁻¹, 3.0 km/s, 2.9 ps, 0.5%. The modes nearest Γ also stand for the longer waves that the mesh misses, so their shares, and those of the lowest frequencies, depend on the mesh. The four-phonon rates are sampled at random, so the lifetime and share of a mode that is scattered mostly that way can be far off.", "It would be 30% higher without four-phonon scattering, the same with one isotope of each element, and 1% lower by relaxation times, which treat every collision as resisting the flow. Tunnelling between modes gives 60% of it, or 0.69 W/(m K), which is left out of the shares of the heat above. Our own correction for the longest sound waves, which phono3py's mesh samples poorly, gives 2% of the conductivity. In grains of 100 nm, whose walls scatter every phonon, it is 1.15 W/(m K), or 99% as much. Of the heat in those grains, tunnelling aside, half is carried below 67 cm⁻¹ and nine tenths below 304, and the lowest three branches carry 59%. With the bulk crystal's tunnelling, the conductivity within such a grain is 1.12 W/(m K) along a, 1.15 along b and 1.19 along c. Tunnelling isn't calculated again for the mean values without four-phonon scattering, with one isotope of each element and in grains, but is held at 0.69 W/(m K).", "By the fitted force constants, the lowest optical mode at Γ is 69 cm⁻¹, with 100% of its kinetic energy on F (52% on F1 and 30% on F3); and the lowest mode of the waves that double the cell, at q = (1/2, 0, 0), is 42 cm⁻¹, moving the atoms mostly along c, with 39% of its kinetic energy on F (22% on F2 and 16% on F1), 37% on Zr and 24% on Fe.", "At 600 K its phonons are strongly damped. Heat then also shifts their frequencies, which is left out, and can change the value by a third or more.", "A separate calculation of its harmonic spectrum, by frozen waves, found no imaginary mode at its own wavevectors.", "The remaining notes are on the crystal's structure and ground state.", "The crystal's relaxation began in space group R-3 with 8 atoms in the primitive cell, and didn't keep that symmetry."]}, "run_times": {"this_property": ["Drawing of randomly displaced supercells: 2 s on 4 vCPUs (Intel Xeon).", "r²SCAN+U single point, 66 runs (spin-polarised): from 45 s (48 atoms, 9 k-points) to 11 min (80 atoms, 6 k-points) on 16 vCPUs, summing to 2.6 h.", "r²SCAN+U single point, 21 runs (spin-polarised): from 5.5 min (48 atoms, 6 k-points) to 36 min (80 atoms, 6 k-points) on 16 vCPUs (AMD EPYC), summing to 7.4 h.", "r²SCAN+U single point, 3 runs (spin-polarised): from 16 min (64 atoms, 2×2×2 k-mesh) to 32 min (80 atoms, 8 k-points) on 32 vCPUs (AMD EPYC), summing to 68 min.", "r²SCAN+U single point, with its SCF unconverged (80 atoms, 8 k-points, spin-polarised): 15 min on 16 vCPUs (AMD EPYC).", "PBEsol+U single point, 4 runs (16 atoms, spin-polarised): from 11 s (24 k-points, light settings) to 25 s (40 k-points) on 4 vCPUs (AMD EPYC), summing to 77 s.", "PBEsol+U search for the lowest filling of the orbitals, 2 runs (16 atoms, 12 k-points, spin-polarised, light settings): 57 to 80 s each on 4 vCPUs (AMD EPYC).", "PBEsol+U relaxation, 3 runs (16 atoms, spin-polarised): from 36 s (168 k-points, 2 steps) to 51 s (40 k-points, 14 steps) on 16 vCPUs (AMD EPYC), summing to 2.1 min.", "PBEsol+U single point with band energies, 2 runs (16 atoms, 168 k-points, spin-polarised): 18 s (bands at 51 k-points) and 19 s (bands at 146 k-points) on 16 vCPUs (AMD EPYC).", "PBEsol+U DFPT permittivity and Born charges with their ground state (16 atoms, 32 k-points, spin-polarised): 1.9 min on 16 vCPUs (AMD EPYC).", "phono3py and FourPhonon, phonon Boltzmann transport with three-phonon scattering and randomly sampled four-phonon processes, after a fit of force constants to given forces (8 atoms, 1,331 three-phonon q-points): 7.8 min on 16 vCPUs (Intel Xeon).", "Together these used 205 vCPU-hours."]}}